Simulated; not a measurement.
{"subject": "A step of wet etching: the In–O bond of In(OH)₂(H₂O)–OZn(OH)(H₂O)₂, attacked in water by HCl, with 3 further water molecules", "context": "The cluster is a free molecule that stands for one site of an oxide of In, Ga, Zn or Sn, such as IGZO or ITO, with no lattice to hold it. A metal starts with at most four neighbours here, fewer than it has in many solids, and so may react far more easily than its film. Its levels include its uptake of water, which is taken to be fast, so they aren't like for like with a nonmetal's. It can take up only the case's own few waters, which it shares with any second metal, so it may still have too few. The etchant is met in hydrochloric acid and the SC-2 clean. Clusters and etchants are crossed systematically, so this needn't be a workable etch, and one step's rate isn't a film's etch rate.", "cluster_smiles": "[OH][Zn](<-[OH2])(<-[OH2])[O:2][In:1]([OH])([OH])<-[OH2]", "etchant_smiles": "[ClH:3]", "numbered_atoms": "1 is the centre, 2 leaves it, and 3 or an atom like it attacks. Protons on N, O, S and halogens are free to move, so the names are of the starting forms.", "total_charge": 0, "method": {"search": "A learned potential (OrbMol-v2), with a correction for the solvent that we fitted to DFT, searched at random for the complexes, intermediates and saddles, with protons passing directly or by way of the other molecules. It kept only paths on which the named etchant breaks the named bond, though a water may bind the centre too, and which leave the cluster's other bonds whole. So an attack by another of the molecules, on another bond or on a capping group may be faster. It also left out structures with a further bridge to a metal, which can be much lower. Most of that search ran on a quicker network that we taught to copy the potential, which then refined the lowest. A second search tried more of the waters on each metal, and other ways of sharing them and their protons, at the minima and saddles of the likelier paths, and a third did so again at those that then seemed to decide the barrier. DFT converged those that seemed clearly lower, and ωB97M-V chose among them. B3LYP-D4 binds each of a metal's ligands about 10 kJ/mol more weakly than ωB97M-V. That, and its liking for H₃O⁺, were then allowed for in choosing those forms, the paths and the side wells. All structures are closed shells, so no path by way of radicals, or of the solid's own electrons and holes, was searched.", "structures_and_vibrations": "B3LYP-D4 in PySCF, in a C-PCM continuum of water with SMD's radii (but at least 2 Å for metals), then converged the lowest candidates, followed each saddle downhill to both its ends by relaxations in short steps, and gave the vibrations, by differences of its forces. Its basis is def2-SVP on H to F, and def2-TZVP on heavier atoms without the main groups' f functions, with diffuse functions on N, chalcogens and halogens. Every structure, vibration and energy here is from DFT or beyond. ", "energies": "Final energies are single points by PySCF, in the def2-TZVPD basis with density fitting, in SMD's continuum of water at 25 °C, with SMD18's radii for Br and I and at least 2 Å for each metal. Elements past Kr have def2's scalar-relativistic core potentials, and there is no other relativity, no spin–orbit coupling and no counterpoise correction. The second continuum is C-PCM, with 1.2 times the van der Waals radii (1.32 Å for H, and at least 2.4 Å for metals) and no surface tensions. The values in a vacuum are on the same structures. There most ions with two or more negative charges don't bind their last electrons, which only the basis holds in. CCSD(T) is a composite estimate of its basis limit in a vacuum, with ωB97M-V's solvation energy added: Hartree–Fock in quadruple zeta, MP2's correlation extrapolated from triple and quadruple zeta (both by PySCF), and Psi4's DLPNO-CCSD(T) less its local MP2 in triple zeta, with its normal cut-offs, but for a tight one on pairs and looser ones on triples. The bases are jun-cc-pV(n+d)Z for H, B to F and Al to Cl, cc-pwCVnZ for the d block, and aug-cc-pwCVnZ less its highest diffuse shell for the heavier p block, with core potentials from Cu on. The d block's outer cores and the heavier p block's d shells are correlated, and other cores are frozen. On 14 small reactions of ours, the local approximation was 0.014 eV (0.6% of their mean size) from canonical CCSD(T) on average, and at most 0.04 eV (3%), and bound every complex a little too weakly.", "charges_and_bond_orders": "Charges, Wiberg's bond orders (both in intrinsic atomic orbitals) and frontier levels are ωB97M-V's in SMD. Atoms are numbered by their lines in that point's own structure, and angles are in degrees.", "free_energies": "A free energy adds to each method's energy the zero-point and thermal terms of a rigid rotor and harmonic oscillator, with Grimme's free-rotor entropy for soft modes, at 1 mol/L. Each state is the lowest arrangement that was found for it, with no symmetry number or entropy of conformers, so values are for one bond. Changes of conformer and of hydrogen bonds, the moves of protons away from an intermediate's centre or within the reactants' and products' complexes, and a metal's uptake of water are all taken to be fast.", "barriers_and_rates": "The barrier is the largest rise in free energy along the path, from the separate reactants, their complex, or any intermediate that is reached before that rise's top. B3LYP-D4, with estimated thermal terms, judges which minima off the path are so reached. But where such a minimum seemed deep enough to raise the barrier, and its way in lay within about 30 kJ/mol of that top, ωB97M-V at 25 °C settles it for all methods. Every method's barrier is along the path that is lowest by ωB97M-V, which needn't be its own lowest. Rates are Eyring's, with no tunnelling or recrossing. The continuum is that of pure water at 25 °C at every temperature, which is a rough stand-in for a hot or concentrated bath, and its own entropy is counted in the energy. Bringing molecules together costs a gas's entropy here, so a barrier from the separate reactants probably grows too fast with temperature, by roughly 15 kJ/mol in 100 K, and these rates give no reliable activation energy."}, "known_errors": "These calculations missed their check against measurements, in every method. On 31 measured rates of molecules in water, ωB97M-V's barriers are 13 kJ/mol (17%) off on average, which is over a hundredfold in rate. It orders 49 of 53 clearly different pairs of molecules' rates rightly, but its differences are about as far off as the measured ones are large. Against 19 etch rates of Si, Ge and their compounds, each taken as one site's barrier, it's 27 kJ/mol (30%) off, and orders only 16 of 21 clear pairs rightly, so it doesn't predict selectivities. Its 22 activation energies are 30 kJ/mol (51%) too low on average. No molecule tested an oxidation, fluoride's attack on Si, or any bond of Si or Ge but Si–O, and nothing tested HfO₂, ZrO₂, a low-k film or any III–V compound but AlN. For metals, ωB97M-V's barriers are 15 kJ/mol (29%) too low on average for eight exchanges on dissolved Al and Ga. Against nine etch rates of metals' oxides they are 44 (54%) too low, and order only 8 of 14 clear pairs rightly. In our own tests, three new searches in place of the one, with an earlier and less thorough way of following them up, moved 102 barriers by 4 kJ/mol (6%) on average, 13 of them by over 10, and by at most 26. Converging and vibrating the structures again in a triple-zeta basis on every atom moved 21 smaller cases' barriers by 1.2 kJ/mol (1.4%) on average, and by at most 4. The forces leave out the grid's response. Adding it, on a finer grid, moved 34 structures' free energies by 0.3 kJ/mol on average (0.4% of a typical barrier), and by at most 3.", "separate_reactants": {"about": "The zero of every level is the cluster alone at 1 mol/L, and the etchant together with its waters at 1 mol/L, each in the continuum. That leaves out the coming together of Cl⁻ and H₃O⁺ from a dilute bath, whose free energy is +22 kJ/mol by ωB97M-V at 1 mol/L, from three waters round each. The cluster's form has OH(In) and OH(In)(Zn) in place of the named form's O(In)(Zn) and OH₂(In), since none was found that is clearly lower by ωB97M-V. Its metal has taken up no more water there, so the other levels include any that it then binds.", "cluster": {"centre": "In6", "centre's_charge": 1.64, "centre's_neighbours": [{"atoms": "In6–O5", "group": "OH(Zn), which leaves", "length_ang": 2.133, "bond_order": 0.43, "charge": -1.03, "hydrogen_bonds_accepted": 0}, {"atoms": "In6–O7", "group": "OH", "length_ang": 2.042, "bond_order": 0.64, "charge": -0.98, "hydrogen_bonds_accepted": 0, "angle_from_the_leaving_atom": 115}, {"atoms": "In6–O8", "group": "OH", "length_ang": 2.083, "bond_order": 0.52, "charge": -0.94, "hydrogen_bonds_accepted": 1, "angle_from_the_leaving_atom": 101}, {"atoms": "In6–O9", "group": "OH", "length_ang": 2.084, "bond_order": 0.51, "charge": -0.94, "hydrogen_bonds_accepted": 1, "angle_from_the_leaving_atom": 93}], "highest_filled_eV": -10.295, "lowest_empty_eV": 0.027}, "etchant_with_its_waters": {"molecules": "Cl⁻ + H₃O⁺ + 2 H₂O", "highest_filled_eV": -9.665}}, "mechanism": "binding first: the metal takes a new group, beside its waters or in place of one, and the bond breaks afterwards", "lowest_path_found": [{"point": "the reactants' complex", "molecules": "InZnH₁₆O₁₀⁺ + Cl⁻", "free_energy_at_25_C_kJ_per_mol": {"ωB97M-V": -78.3, "PBE0-D3(BJ)": -57.5, "r²SCAN-D4": -73.2, "LC-ωPBE-D3(BJ)": -63.5, "ωB97M-V in C-PCM": -95.9}, "energy_without_thermal_terms_by_ωB97M-V_kJ_per_mol": -140.8, "centre": "In6", "centre's_charge": 1.56, "centre's_neighbours": [{"atoms": "In6–O5", "group": "OH(Zn), which leaves", "length_ang": 2.13, "bond_order": 0.43, "charge": -1.01, "hydrogen_bonds_accepted": 0}, {"atoms": "In6–O7", "group": "OH", "length_ang": 2.067, "bond_order": 0.59, "charge": -1.0, "hydrogen_bonds_accepted": 0, "angle_from_the_leaving_atom": 121}, {"atoms": "In6–O8", "group": "OH", "length_ang": 2.102, "bond_order": 0.48, "charge": -0.96, "hydrogen_bonds_accepted": 1, "angle_from_the_leaving_atom": 108}, {"atoms": "In6–O9", "group": "OH", "length_ang": 2.146, "bond_order": 0.44, "charge": -0.95, "hydrogen_bonds_accepted": 1, "angle_from_the_leaving_atom": 91}, {"atoms": "In6–O12", "group": "OH₂", "length_ang": 2.359, "bond_order": 0.23, "charge": -0.74, "hydrogen_bonds_accepted": 0, "angle_from_the_leaving_atom": 85}]}, {"point": "saddle 1", "what": "Between the two ends of its descents, In6–Cl10 forms.", "unstable_mode_per_cm": "57i", "that_mode_mostly_changes": ["In6–Cl10"], "free_energy_at_25_C_kJ_per_mol": {"ωB97M-V": -60.1, "PBE0-D3(BJ)": -31.9, "r²SCAN-D4": -52.7, "LC-ωPBE-D3(BJ)": -40.6, "ωB97M-V in C-PCM": -78.8}, "energy_without_thermal_terms_by_ωB97M-V_kJ_per_mol": -117.6, "centre": "In6", "centre's_charge": 1.46, "centre's_neighbours": [{"atoms": "In6–O5", "group": "OH(Zn), which leaves", "length_ang": 2.168, "bond_order": 0.39, "charge": -1.02, "hydrogen_bonds_accepted": 0}, {"atoms": "In6–O7", "group": "OH", "length_ang": 2.131, "bond_order": 0.45, "charge": -0.96, "hydrogen_bonds_accepted": 1, "angle_from_the_leaving_atom": 84}, {"atoms": "In6–O8", "group": "OH", "length_ang": 2.107, "bond_order": 0.47, "charge": -0.94, "hydrogen_bonds_accepted": 1, "angle_from_the_leaving_atom": 106}, {"atoms": "In6–O9", "group": "OH", "length_ang": 2.076, "bond_order": 0.56, "charge": -1.01, "hydrogen_bonds_accepted": 0, "angle_from_the_leaving_atom": 100}, {"atoms": "In6–Cl10", "group": "Cl", "length_ang": 3.005, "bond_order": 0.28, "charge": -0.72, "hydrogen_bonds_accepted": 1, "angle_from_the_leaving_atom": 76}, {"atoms": "In6–O11", "group": "OH₂", "length_ang": 2.47, "bond_order": 0.19, "charge": -0.73, "hydrogen_bonds_accepted": 0, "angle_from_the_leaving_atom": 169}]}, {"point": "intermediate 1", "what": "an intermediate with the bond whole, and a new group other than water on the metal", "molecules": "InZnH₁₂O₈Cl + 2 H₂O", "free_energy_at_25_C_kJ_per_mol": {"ωB97M-V": -85.4, "PBE0-D3(BJ)": -75.3, "r²SCAN-D4": -87.0, "LC-ωPBE-D3(BJ)": -79.6, "ωB97M-V in C-PCM": -106.0}, "energy_without_thermal_terms_by_ωB97M-V_kJ_per_mol": -149.4, "centre": "In6", "centre's_charge": 1.43, "centre's_neighbours": [{"atoms": "In6–O5", "group": "OH(Zn), which leaves", "length_ang": 2.195, "bond_order": 0.35, "charge": -0.99, "hydrogen_bonds_accepted": 1}, {"atoms": "In6–O7", "group": "OH₂", "length_ang": 2.316, "bond_order": 0.26, "charge": -0.74, "hydrogen_bonds_accepted": 0, "angle_from_the_leaving_atom": 86}, {"atoms": "In6–O8", "group": "OH", "length_ang": 2.157, "bond_order": 0.41, "charge": -0.88, "hydrogen_bonds_accepted": 2, "angle_from_the_leaving_atom": 89}, {"atoms": "In6–O9", "group": "OH", "length_ang": 2.13, "bond_order": 0.45, "charge": -0.92, "hydrogen_bonds_accepted": 1, "angle_from_the_leaving_atom": 89}, {"atoms": "In6–Cl10", "group": "Cl", "length_ang": 2.495, "bond_order": 0.63, "charge": -0.58, "hydrogen_bonds_accepted": 0, "angle_from_the_leaving_atom": 170}, {"atoms": "In6–O12", "group": "OH₂", "length_ang": 2.314, "bond_order": 0.26, "charge": -0.74, "hydrogen_bonds_accepted": 0, "angle_from_the_leaving_atom": 81}]}, {"point": "saddle 2", "what": "Between the two ends of its descents, In6–O5 breaks.", "unstable_mode_per_cm": "95i", "that_mode_mostly_changes": ["O5–In6"], "free_energy_at_25_C_kJ_per_mol": {"ωB97M-V": -51.1, "PBE0-D3(BJ)": -39.7, "r²SCAN-D4": -57.5, "LC-ωPBE-D3(BJ)": -41.2, "ωB97M-V in C-PCM": -73.3}, "energy_without_thermal_terms_by_ωB97M-V_kJ_per_mol": -116.6, "centre": "In6", "centre's_charge": 1.42, "centre's_neighbours": [{"atoms": "In6–O5", "group": "OH(Zn), which leaves", "length_ang": 2.978, "bond_order": 0.09, "charge": -1.05, "hydrogen_bonds_accepted": 1}, {"atoms": "In6–O7", "group": "OH", "length_ang": 2.111, "bond_order": 0.48, "charge": -0.95, "hydrogen_bonds_accepted": 1, "angle_from_the_leaving_atom": 73}, {"atoms": "In6–O8", "group": "OH", "length_ang": 2.141, "bond_order": 0.44, "charge": -0.93, "hydrogen_bonds_accepted": 1, "angle_from_the_leaving_atom": 98}, {"atoms": "In6–O9", "group": "OH", "length_ang": 2.121, "bond_order": 0.47, "charge": -0.93, "hydrogen_bonds_accepted": 1, "angle_from_the_leaving_atom": 82}, {"atoms": "In6–Cl10", "group": "Cl", "length_ang": 2.47, "bond_order": 0.66, "charge": -0.57, "hydrogen_bonds_accepted": 0, "angle_from_the_leaving_atom": 155}, {"atoms": "In6–O12", "group": "OH₂", "length_ang": 2.314, "bond_order": 0.25, "charge": -0.78, "hydrogen_bonds_accepted": 0, "angle_from_the_leaving_atom": 55}]}, {"point": "the products' complex", "molecules": "InH₇O₅Cl⁻ + ZnH₇O₄⁺ + H₂O", "free_energy_at_25_C_kJ_per_mol": {"ωB97M-V": -68.9, "PBE0-D3(BJ)": -60.2, "r²SCAN-D4": -72.3, "LC-ωPBE-D3(BJ)": -64.8, "ωB97M-V in C-PCM": -90.1}, "energy_without_thermal_terms_by_ωB97M-V_kJ_per_mol": -122.5, "centre": "In6", "centre's_charge": 1.43, "centre's_neighbours": [{"atoms": "In6–O5", "group": "OH₂(Zn), which leaves", "length_ang": 3.911, "bond_order": 0, "charge": -0.88, "hydrogen_bonds_accepted": 0}, {"atoms": "In6–O1", "group": "OH₂", "length_ang": 2.367, "bond_order": 0.22, "charge": -0.72, "hydrogen_bonds_accepted": 0}, {"atoms": "In6–O7", "group": "OH", "length_ang": 2.122, "bond_order": 0.44, "charge": -0.92, "hydrogen_bonds_accepted": 1}, {"atoms": "In6–O8", "group": "OH", "length_ang": 2.127, "bond_order": 0.45, "charge": -0.92, "hydrogen_bonds_accepted": 1}, {"atoms": "In6–O9", "group": "OH", "length_ang": 2.16, "bond_order": 0.4, "charge": -0.88, "hydrogen_bonds_accepted": 2}, {"atoms": "In6–Cl10", "group": "Cl", "length_ang": 2.5, "bond_order": 0.62, "charge": -0.58, "hydrogen_bonds_accepted": 0}, {"atoms": "In6–O11", "group": "OH₂", "length_ang": 2.36, "bond_order": 0.24, "charge": -0.74, "hydrogen_bonds_accepted": 0}]}], "barrier": {"at_25_C_kJ_per_mol": {"ωB97M-V": 34.3, "PBE0-D3(BJ)": 35.6, "r²SCAN-D4": 29.5, "LC-ωPBE-D3(BJ)": 38.4, "ωB97M-V in C-PCM": 32.7}, "range_over_the_methods_kJ_per_mol": 8.9, "that_range_as_percent_of_ωB97M-V's_barrier": 26, "by_ωB97M-V_it_runs": "from intermediate 1 to saddle 2", "its_parts_by_ωB97M-V_kJ_per_mol": {"energy_in_a_vacuum": 76.1, "the_continuum": -43.3, "zero_point_energy": -2.8, "thermal_enthalpy": -2.3, "minus_T_times_entropy": 6.6}, "the_same_rise_by_the_structures'_B3LYP-D4_kJ_per_mol": 39.1}, "rates": [{"celsius": 25, "barrier_by_ωB97M-V_kJ_per_mol": 34.3, "log10_of_the_rate_per_second_with_1_mol_per_L_of_etchant_with_its_parts_together": {"ωB97M-V": 6.8, "PBE0-D3(BJ)": 6.6, "r²SCAN-D4": 7.6, "LC-ωPBE-D3(BJ)": 6.1, "ωB97M-V in C-PCM": 7.1}}, {"celsius": 80, "barrier_by_ωB97M-V_kJ_per_mol": 35.1, "log10_of_the_rate_per_second_with_1_mol_per_L_of_etchant_with_its_parts_together": {"ωB97M-V": 7.7, "PBE0-D3(BJ)": 7.5, "r²SCAN-D4": 8.4, "LC-ωPBE-D3(BJ)": 7.1, "ωB97M-V in C-PCM": 7.9}}], "another_path": {"mechanism": "binding first: the metal takes a new group, beside its waters or in place of one, and the bond breaks afterwards", "points": ["the reactants' complex", "saddle 1", "intermediate 1", {"point": "saddle 3", "what": "Between the two ends of its descents, H16 moves from O13 to O5.", "unstable_mode_per_cm": "397i", "that_mode_mostly_changes": ["O5–H16", "O13–H16"], "free_energy_at_25_C_kJ_per_mol": {"ωB97M-V": -51.0, "PBE0-D3(BJ)": -56.2, "r²SCAN-D4": -63.5, "LC-ωPBE-D3(BJ)": -51.8, "ωB97M-V in C-PCM": -71.7}, "energy_without_thermal_terms_by_ωB97M-V_kJ_per_mol": -107.5, "centre": "In6", "centre's_charge": 1.45, "centre's_neighbours": [{"atoms": "In6–O5", "group": "OH(Zn), which leaves", "length_ang": 2.306, "bond_order": 0.25, "charge": -0.89, "hydrogen_bonds_accepted": 1}, {"atoms": "In6–O7", "group": "OH", "length_ang": 2.088, "bond_order": 0.52, "charge": -0.94, "hydrogen_bonds_accepted": 1, "angle_from_the_leaving_atom": 84}, {"atoms": "In6–O8", "group": "OH", "length_ang": 2.106, "bond_order": 0.48, "charge": -0.92, "hydrogen_bonds_accepted": 1, "angle_from_the_leaving_atom": 83}, {"atoms": "In6–O9", "group": "OH", "length_ang": 2.104, "bond_order": 0.47, "charge": -0.93, "hydrogen_bonds_accepted": 1, "angle_from_the_leaving_atom": 82}, {"atoms": "In6–Cl10", "group": "Cl", "length_ang": 2.512, "bond_order": 0.62, "charge": -0.59, "hydrogen_bonds_accepted": 0, "angle_from_the_leaving_atom": 178}], "other_changing_bonds": [{"atoms": "O5–H16", "length_ang": 1.248, "bond_order": 0.38}, {"atoms": "O13–H16", "length_ang": 1.169, "bond_order": 0.46}]}, {"point": "intermediate 2", "what": "an intermediate with the bond whole, and a new group other than water on the metal", "molecules": "InZnH₁₀O₇Cl + 3 H₂O", "free_energy_at_25_C_kJ_per_mol": {"ωB97M-V": -54.1, "PBE0-D3(BJ)": -53.5, "r²SCAN-D4": -58.0, "LC-ωPBE-D3(BJ)": -51.0, "ωB97M-V in C-PCM": -69.5}, "energy_without_thermal_terms_by_ωB97M-V_kJ_per_mol": -123.1, "centre": "In6", "centre's_charge": 1.46, "centre's_neighbours": [{"atoms": "In6–O5", "group": "OH₂(Zn), which leaves", "length_ang": 2.5, "bond_order": 0.17, "charge": -0.81, "hydrogen_bonds_accepted": 0}, {"atoms": "In6–O7", "group": "OH", "length_ang": 2.08, "bond_order": 0.53, "charge": -0.95, "hydrogen_bonds_accepted": 1, "angle_from_the_leaving_atom": 80}, {"atoms": "In6–O8", "group": "OH", "length_ang": 2.092, "bond_order": 0.49, "charge": -0.91, "hydrogen_bonds_accepted": 1, "angle_from_the_leaving_atom": 81}, {"atoms": "In6–O9", "group": "OH", "length_ang": 2.1, "bond_order": 0.47, "charge": -0.9, "hydrogen_bonds_accepted": 2, "angle_from_the_leaving_atom": 77}, {"atoms": "In6–Cl10", "group": "Cl", "length_ang": 2.479, "bond_order": 0.66, "charge": -0.57, "hydrogen_bonds_accepted": 0, "angle_from_the_leaving_atom": 176}]}, {"point": "saddle 4", "what": "Between the two ends of its descents, In6–O5 breaks.", "unstable_mode_per_cm": "82i", "that_mode_mostly_changes": ["O5–In6"], "free_energy_at_25_C_kJ_per_mol": {"ωB97M-V": -47.4, "PBE0-D3(BJ)": -49.8, "r²SCAN-D4": -47.1, "LC-ωPBE-D3(BJ)": -47.0, "ωB97M-V in C-PCM": -60.5}, "energy_without_thermal_terms_by_ωB97M-V_kJ_per_mol": -110.5, "centre": "In6", "centre's_charge": 1.48, "centre's_neighbours": [{"atoms": "In6–O5", "group": "OH₂(Zn), which leaves", "length_ang": 3.134, "bond_order": 0.06, "charge": -0.84, "hydrogen_bonds_accepted": 0}, {"atoms": "In6–O7", "group": "OH", "length_ang": 2.078, "bond_order": 0.51, "charge": -0.88, "hydrogen_bonds_accepted": 2, "angle_from_the_leaving_atom": 69}, {"atoms": "In6–O8", "group": "OH", "length_ang": 2.082, "bond_order": 0.5, "charge": -0.89, "hydrogen_bonds_accepted": 2, "angle_from_the_leaving_atom": 75}, {"atoms": "In6–O9", "group": "OH", "length_ang": 2.075, "bond_order": 0.52, "charge": -0.91, "hydrogen_bonds_accepted": 1, "angle_from_the_leaving_atom": 80}, {"atoms": "In6–Cl10", "group": "Cl", "length_ang": 2.443, "bond_order": 0.7, "charge": -0.54, "hydrogen_bonds_accepted": 0, "angle_from_the_leaving_atom": 173}], "other_imaginary_modes_counted_as_real_per_cm": ["50i", "12i"]}, "the products' complex"], "barrier_at_25_C_kJ_per_mol": {"ωB97M-V": 38.0, "PBE0-D3(BJ)": 25.6, "r²SCAN-D4": 39.9, "LC-ωPBE-D3(BJ)": 32.6, "ωB97M-V in C-PCM": 45.5}}, "net_reaction": {"about": "That bond's reaction with the neutral reagent, between separate molecules in the continuum with no explicit water, each at 1 mol/L but for water, which is pure. The form of [OH][Zn](<-[OH2])(<-[OH2])[O][In]([OH])([OH])<-[OH2] that is used has OH(In) and OH(In)(Zn) in place of the named form's O(In)(Zn) and OH₂(In), since none was found that is clearly lower by ωB97M-V. Against eight measured equilibria, ωB97M-V's net reactions are 28 kJ/mol (109%) too favourable for the four in which HF replaces a borate's OH, and 6 (47%) off on average for the rest.", "smiles": "Cl + [OH][Zn](<-[OH2])(<-[OH2])[O][In]([OH])([OH])<-[OH2] >> [OH][In]([OH])(<-[OH2])[Cl] + [OH][Zn]([OH])(<-[OH2])<-[OH2]", "free_energy_at_25_C_kJ_per_mol": {"ωB97M-V": -31.6, "PBE0-D3(BJ)": -28.6, "r²SCAN-D4": -24.4, "LC-ωPBE-D3(BJ)": -26.0, "CCSD(T)": -34.2, "ωB97M-V in C-PCM": -9.5}, "energy_without_thermal_terms_by_ωB97M-V_kJ_per_mol": -6.1}, "starts_in_the_search": 11941, "series": ["In(OH)₂(H₂O) bound to a metal through O, in which what changes is the group that leaves", "In(OH)₂(H₂O)–OZn(OH)(H₂O)₂ with each etchant"], "structures_ang": {"the separate cluster": ["O -0.963 1.696 3.061", "Zn -0.475 0.694 1.532", "O 1.407 -0.132 1.733", "O -1.546 -1.022 1.121", "O -0.326 1.356 -0.344", "In 0.447 -0.054 -1.745", "O 0.834 0.687 -3.608", "O 2.078 -0.802 -0.687", "O -1.106 -1.399 -1.400", "H -1.782 2.187 2.902", "H 1.758 -0.433 0.825", "H 1.451 -0.904 2.319", "H 0.118 2.216 -0.406", "H -2.498 -0.946 1.291", "H -0.008 0.839 -4.066", "H 2.913 -0.426 -1.006", "H -1.442 -1.255 0.132", "H -0.860 -2.301 -1.656"], "the reactants' complex": ["O 0.902 0.109 -3.265", "Zn 0.722 -0.055 -1.103", "O 1.970 1.718 -0.970", "O -0.995 1.218 -1.154", "O 0.744 -0.335 0.925", "In -1.147 -0.646 1.855", "O -1.286 -1.128 3.860", "O -2.624 0.264 0.667", "O -1.375 -2.528 0.850", "Cl 0.100 3.635 0.575", "O 2.601 -1.161 -1.282", "O -0.888 1.551 2.674", "O -0.412 -1.808 -1.432", "H 1.443 0.872 -3.524", "H 1.508 2.404 -0.426", "H 2.804 1.537 -0.507", "H -1.694 0.845 -0.523", "H -0.751 2.075 -0.736", "H -1.427 -2.083 3.939", "H -3.203 -0.423 0.304", "H -0.833 -3.215 1.269", "H 0.047 0.249 -3.702", "H -0.265 1.599 3.417", "H 2.787 -1.676 -0.480", "H 2.603 -1.810 -2.004", "H -0.553 2.205 2.008", "H 1.196 0.416 1.338", "H -1.169 -1.666 -2.020", "H -0.805 -2.163 -0.553"], "saddle 1": ["O -2.167 -1.568 -0.420", "Zn -1.467 0.423 0.220", "O -3.141 0.638 1.563", "O -0.451 2.208 0.807", "O -0.147 0.335 -1.309", "In 1.868 -0.273 -0.788", "O 1.990 1.670 0.077", "O 1.704 -1.390 0.992", "O 2.711 -0.334 -2.684", "Cl 0.522 -2.831 -1.612", "O 4.264 -0.489 -0.228", "O -0.549 -0.546 1.889", "O -2.877 1.457 -1.103", "H -1.376 -2.063 -0.745", "H -2.886 0.602 2.499", "H -3.639 1.465 1.464", "H -0.485 2.361 1.763", "H 0.534 2.048 0.586", "H 2.666 1.705 0.769", "H 1.495 -2.291 0.693", "H 2.127 -0.869 -3.242", "H -2.534 -2.112 0.295", "H 4.815 0.115 -0.752", "H 4.442 -0.253 0.696", "H -0.459 -0.286 -1.983", "H -1.061 -1.323 2.161", "H 0.360 -0.912 1.589", "H -2.522 1.498 -2.006", "H -3.737 1.014 -1.190"], "intermediate 1": ["O 0.911 2.746 -2.771", "Zn 0.163 1.204 -1.956", "O -2.267 1.725 2.283", "O 0.402 -0.626 -2.841", "O 0.778 0.697 -0.131", "In -0.162 -1.007 0.884", "O 1.973 -1.550 1.595", "O -2.100 -0.171 0.437", "O 0.173 -2.177 -0.863", "Cl -1.006 -2.812 2.385", "O 3.320 -0.176 -0.273", "O 0.021 0.416 2.700", "O -1.880 1.103 -1.760", "H 0.446 2.959 -3.593", "H -2.364 1.026 1.571", "H 2.417 0.235 -0.354", "H 1.275 -0.754 -3.243", "H 0.319 -1.326 -2.073", "H -2.985 1.557 2.912", "H -2.793 -0.849 0.461", "H -2.309 1.968 -1.671", "H -0.536 -2.825 -0.989", "H 2.122 -2.509 1.595", "H -0.809 0.971 2.730", "H 2.619 -1.171 0.937", "H 0.069 -0.048 3.552", "H 0.807 1.464 0.460", "H 3.454 -0.661 -1.102", "H -2.059 0.593 -0.882"], "saddle 2": ["O 0.046 2.804 -2.383", "Zn -0.064 1.213 -1.035", "O -2.005 0.707 -0.589", "O -0.153 -0.125 -2.681", "O 1.439 0.277 -0.220", "In 0.027 -2.200 0.640", "O 0.779 -1.263 2.376", "O -1.937 -1.375 0.855", "O -0.307 -2.369 -1.448", "Cl -0.112 -4.560 1.354", "O -0.014 1.229 2.730", "O 2.229 -2.109 -0.065", "O -0.071 2.715 0.520", "H 0.531 3.584 -2.066", "H -2.075 -1.116 1.779", "H 0.553 1.584 3.430", "H 0.664 -0.126 -3.202", "H -0.201 -1.049 -2.234", "H -2.449 1.403 -0.082", "H -2.014 -0.138 0.024", "H 2.328 -2.529 -0.934", "H -1.215 -2.681 -1.585", "H 0.488 -1.763 3.153", "H 0.422 2.593 -3.254", "H 0.295 0.277 2.592", "H 2.096 -1.104 -0.242", "H 1.652 0.664 0.640", "H -0.055 2.205 1.382", "H -0.876 3.254 0.546"], "the products' complex": ["O -0.108 -2.016 3.025", "Zn -1.102 2.585 -0.909", "O -2.330 1.910 0.544", "O -1.156 1.064 -2.256", "O 0.762 2.316 -0.164", "In -0.161 -1.374 0.747", "O 0.739 0.410 1.461", "O -2.093 -0.536 1.052", "O 0.113 -0.933 -1.349", "Cl -0.901 -3.732 0.366", "O 2.055 -2.185 0.791", "O -1.608 4.320 -1.498", "O 2.767 -0.679 -1.331", "H 0.608 -1.575 3.512", "H -2.260 2.386 1.385", "H 1.423 2.126 -0.848", "H -0.667 0.221 -1.897", "H -2.051 0.784 -2.501", "H -2.232 0.887 0.764", "H -2.774 -1.032 0.574", "H 3.170 -1.106 -2.101", "H -0.105 -1.714 -1.880", "H 1.633 0.237 1.788", "H 0.032 -2.967 3.167", "H 2.112 -3.137 0.606", "H -0.943 4.686 -2.099", "H 0.791 1.508 0.509", "H 2.506 -1.734 0.028", "H 1.779 -0.721 -1.486"], "saddle 3": ["O -0.703 2.649 -1.877", "Zn -1.406 1.219 -0.838", "O -2.884 1.398 0.529", "O -1.961 -0.510 -1.744", "O 0.033 0.410 0.357", "In -0.553 -1.412 1.644", "O 1.409 -1.283 2.343", "O -2.036 -0.108 2.379", "O -0.924 -2.267 -0.242", "Cl -1.254 -3.407 3.000", "O 3.483 -0.819 0.765", "O 1.791 2.054 -2.511", "O 1.816 -0.195 -1.159", "H -1.265 2.867 -2.634", "H -3.013 2.296 0.870", "H 0.953 0.076 -0.418", "H -1.611 -0.608 -2.644", "H -1.565 -1.289 -1.184", "H -2.609 0.803 1.336", "H -2.704 -0.591 2.888", "H 1.973 0.657 -1.674", "H -1.431 -3.088 -0.155", "H 1.566 -1.952 3.027", "H 2.349 2.773 -2.177", "H 2.728 -1.048 1.392", "H 0.842 2.327 -2.298", "H 0.410 1.088 0.939", "H 3.973 -1.645 0.636", "H 2.592 -0.396 -0.550"], "intermediate 2": ["O -0.225 2.694 -1.961", "Zn -0.892 1.370 -0.778", "O -2.347 1.497 0.589", "O -1.359 -0.284 -1.880", "O 0.454 0.453 0.480", "In -0.310 -1.752 1.378", "O 1.365 -1.450 2.573", "O -1.954 -0.590 1.948", "O -0.057 -2.142 -0.670", "Cl -1.054 -3.998 2.118", "O 1.462 1.186 2.806", "O 1.680 1.265 -3.171", "O 2.161 -0.587 -1.199", "H 0.128 3.461 -1.488", "H -2.272 0.632 1.166", "H 1.247 0.171 -0.076", "H -1.057 -0.220 -2.800", "H -0.876 -1.089 -1.474", "H -3.245 1.521 0.222", "H -2.735 -1.139 2.110", "H 1.477 -1.296 -1.222", "H -0.277 -3.060 -0.888", "H 1.360 -2.064 3.323", "H 0.974 1.845 -2.756", "H 0.805 1.512 3.439", "H 1.299 0.958 -4.007", "H 0.800 0.929 1.292", "H 1.464 0.189 2.911", "H 1.985 -0.010 -1.984"], "saddle 4": ["O 1.068 1.200 4.053", "Zn 1.003 1.072 2.164", "O 2.648 0.377 1.163", "O 0.731 2.875 1.281", "O -0.275 -0.093 1.158", "In 0.191 0.484 -1.887", "O 1.784 -0.582 -1.083", "O -1.662 -0.459 -1.786", "O 0.135 2.422 -1.149", "Cl 0.702 0.691 -4.267", "O 0.575 -2.505 0.417", "O -2.831 0.243 0.506", "O -1.608 -3.070 -1.173", "H 1.071 0.319 4.455", "H 3.345 1.036 1.024", "H -0.046 -1.048 0.981", "H 0.047 3.426 1.693", "H 0.450 2.733 0.300", "H 2.383 0.029 0.245", "H -2.168 -0.286 -2.596", "H -1.403 -3.578 -1.972", "H -0.688 2.858 -1.418", "H 2.457 -0.769 -1.756", "H -2.525 -0.027 -0.406", "H 1.123 -1.967 -0.205", "H -3.428 -0.463 0.797", "H -1.258 0.033 1.067", "H -0.173 -2.830 -0.139", "H -1.649 -2.119 -1.470"]}, "run_times": ["search by a learned potential (OrbMol-v2) plus a model of solvation (29 atoms): 759 s on 32 vCPUs (AMD EPYC).", "convergence of saddles, with the descents to their ends, by B3LYP-D4 in C-PCM water, in PySCF, 6 runs (29 atoms): 629 to 1,528 s each on 16 vCPUs (AMD EPYC, Intel Xeon).", "relaxation of the lowest candidates by B3LYP-D4 in C-PCM water, in PySCF, 7 runs (29 atoms): 260 to 623 s each on 16 vCPUs (AMD EPYC, Intel Xeon).", "search by a learned potential (OrbMol-v2) plus a model of solvation, 9 runs (11 to 29 atoms): 84 to 1,846 s each on 16 vCPUs (AMD EPYC, Intel Xeon).", "vibrations by B3LYP-D4 in C-PCM water, in PySCF, 11 runs (29 atoms): 825 to 1,514 s each on 32 vCPUs (AMD EPYC, Intel Xeon).", "def2-TZVPD single points in PySCF, in four functionals in SMD water, and in ωB97M-V also in C-PCM and a vacuum, 14 runs (29 atoms): 839 to 1,224 s each on 8 vCPUs (AMD EPYC, Intel Xeon).", "relaxation of the lowest candidates by B3LYP-D4 in C-PCM water, in PySCF (18 atoms): 431 s on 8 vCPUs (AMD EPYC).", "vibrations by B3LYP-D4 in C-PCM water, in PySCF (18 atoms): 409 s on 16 vCPUs (AMD EPYC).", "relaxation of the lowest candidates by B3LYP-D4 in C-PCM water, in PySCF, 4 runs (2 to 11 atoms): 16 to 324 s each on 4 vCPUs (AMD EPYC).", "vibrations by B3LYP-D4 in C-PCM water, in PySCF, 4 runs (2 to 11 atoms): 7 to 200 s each on 4 vCPUs (AMD EPYC).", "search by a learned potential (OrbMol-v2) plus a model of solvation, 2 runs (2 to 9 atoms): 9 to 236 s each on 4 vCPUs (AMD EPYC).", "def2-TZVPD single points in PySCF, in four functionals in SMD water, and in ωB97M-V also in C-PCM and a vacuum, 5 runs (2 to 18 atoms): 9 to 536 s each on 4 vCPUs (AMD EPYC)."]}